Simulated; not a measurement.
{"formula": "LaYIrGa", "space_group": "Amm2", "property": "electric field gradients and quadrupole couplings", "method": {"name": "r²SCAN", "program": "dft", "known_error": "These runs use's own PAW data, which differ from the ground state's."}, "notes": ["The gradients are for atoms at rest. Vzz is the tensor's principal value of largest size. A coupling is the size of eQVzz/h, for the isotope's tabulated quadrupole moment Q (Stone, IAEA, INDC(NDS)-0833, 2021).", "Spin–orbit coupling is left out, which can move the gradients at and beside Ir. In our tests it moved some heavy elements' by next to nothing, and Bi's in Bi₂Se₃ by over half."], "caution": "Some of these results are doubtful; see the notes after them.", "structure": {"cell": {"a": 4.387, "b": 4.295, "c": 10.291}, "sites": [["La", "2a", 0, 0, 0], ["Y", "2b", 0.5, 0, 0.2877], ["Ir", "2a", 0, 0, 0.7269], ["Ga", "2b", 0.5, 0, 0.5905]], "relaxed_in": "r²SCAN", "starting_structure": "a calculated one from the Alexandria database"}, "values": {"sites": {"La": {"Vzz_1e21_V_per_m2": 5.2, "asymmetry": 0.27, "isotope": "139La", "quadrupole_coupling_size_MHz": 25.9, "highest_NQR_line_MHz": 5.51}, "Y": {"Vzz_1e21_V_per_m2": -4.38, "asymmetry": 0.56}, "Ir": {"Vzz_1e21_V_per_m2": -35.0, "asymmetry": 0.49, "Vzz_axis": "along a", "isotope": "191Ir", "quadrupole_coupling_size_MHz": 691, "highest_NQR_line_MHz": 359}, "Ga": {"Vzz_1e21_V_per_m2": 2.42, "asymmetry": 0.37, "isotope": "69Ga", "quadrupole_coupling_size_MHz": 10.0, "highest_NQR_line_MHz": 5.13}}}, "ground_state": {"method": "r²SCAN", "program": "dft", "energy_above_hull_meV_per_atom": 76, "magnetic_order": "none"}, "notes_on_the_results": {"notes": ["By Löwdin's projections in the DFT code, Ir's d orbitals hold 8.12 electrons, and dxy + dx²−y² − (dxz + dyz)/2 − dz² is +0.06, with z along the axis of Vzz. These counts move charge from anions to cations, so they compare only between sites with like neighbours, and to about 0.03 electron. A positive imbalance makes Vzz more positive, but uneven p orbitals, which aren't counted, often outweigh it.", "The gradient at Ir is less sure than the known error says.", "At La, Y and Ga, a coarser mesh of k-points may change the gradient by up to a quarter, or by 0.04 × 10²¹ V/m² where it is small."]}, "run_times": {"this_property": ["r²SCAN single point with electric field gradients (4 atoms, 10,880 k-points): 3.5 min on 4 vCPUs (Intel Xeon).", "r²SCAN single point with electric field gradients on a coarser k-mesh as a check (4 atoms, 4,200 k-points): 2.0 min on 4 vCPUs (Intel Xeon).", "r²SCAN single point (4 atoms, 2,304 k-points): 49 s on 4 vCPUs (AMD EPYC).", "Together these used 25 vCPU-minutes."]}}